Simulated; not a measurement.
{"formula": "CaWO4", "space_group": "I4_1/a", "property": "the optical frequencies, with the atoms that move in each", "method": {"name": "lattice dynamics at Γ, starting from the crystal as relaxed in revPBE+D3", "program": "our DFT code", "run_in": "revPBE+D3", "as_run": ["Our DFT code calculated the vibrations at Γ by perturbation theory in revPBE+D3, for the relaxed crystal."], "in_general": "The harmonic frequencies at the zone centre of the primitive cell are calculated in the ground state's own method and magnetic order, for a metal or an insulator. They leave out the longitudinal shift, anharmonicity and the rest of the zone, so they can't show that a crystal is stable. Against 15 or more crystals' measurements, r²SCAN's and HSE06's highest frequency was typically 2 or 3% off, more if soft. Our DFT code gives the force constants, or VASP the forces on displaced atoms, from which our own scripts take them. The scripts impose the crystal's symmetry and the acoustic sum rule, and find the modes."}, "notes": ["Our DFT code calculated the vibrations at Γ by perturbation theory in revPBE+D3, for the relaxed crystal."], "values": {"lowest_optical_vibration_at_Γ_in_cm⁻¹": 83, "highest_vibration_at_Γ_without_the_longitudinal_shift_in_cm⁻¹": 899}, "structure": {"origin_choice": 2, "cell": {"a": 5.264, "c": 11.445}, "sites": [["Ca", "4a", 0, 0.25, 0.125], ["W", "4b", 0, 0.25, 0.625], ["O", "16f", 0.1519, 0.0067, 0.7106]], "relaxed_in": "revPBE+D3", "starting_structure": "a measured one from the Crystallography Open Database"}, "notes_on_the_results": {"notes": ["Optical vibrations at Γ in cm⁻¹, each with the element that has the largest share of its kinetic energy: 83 (84% W), 114 (×2, 80% W), 139 (×2, 96% O), 167 (65% Ca), 183 (×2, 93% Ca), 189 (×2, 83% Ca), 205 (100% O), 211 (94% Ca), 231 (78% O), 264 (×2, 93% O), 265 (100% O), 294 (×2, 90% O), 321 (100% O), 322 (96% O), 388 (97% O), 393 (×2, 96% O), 424 (97% O), 429 (100% O), 767 (90% O), 775 (×2, 87% O), 782 (×2, 89% O), 821 (87% O), 896 (100% O), 899 (100% O). In a polar crystal these are the transverse frequencies.", "Each element's frequency in cm⁻¹, if one of its atoms moved in every primitive cell, all in step, with the other atoms held, as a root mean square over sites and directions: Ca 189, W 290 and O 515. The root mean square of all the frequencies at Γ, with the three acoustic ones as zero, is 444 cm⁻¹."]}, "run_times": {"this_calculation": ["Our DFT code, revPBE+D3 DFPT Γ-point phonons with their ground state (12 atoms, 75 k-points): 20 s on 16 vCPUs (Intel Xeon)."]}}